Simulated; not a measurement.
{"title": "HCl turning OH into H₂O, on bare tetragonal SrTiO₃(001), SrO-ended (after 1 HCl), with its Cl going to Sr", "sort": "an anion's removal by an acid", "process": "chemical etching, by neutral molecules or atoms in a vacuum, with no ions, light or solvent", "equation": "*Sr + *OH + HCl(g) → *Sr–Cl + H₂O(g)", "notation": "A star marks an atom that is bound to the rest of the solid, a dot a dangling bond, and (g) one molecule or atom in the gas. A cation is written with every halogen that touches it, shared ones included, and without its other anions, so that isn't its valence.", "surface": "bare tetragonal SrTiO₃(001), SrO-ended. The surface had already been through *Sr + *O + HCl(g) → *Sr–Cl + *O–H. Each earlier step gave the lowest such product that a search found, whatever its barrier.", "molecules": ["HCl, hydrogen chloride"], "series": [{"series": "A molecule parts over two of the surface's atoms (the etchant: HCl; the proton's relay: none; the earlier steps: 1 × HCl on one anion; the atoms to which its halves are drawn: a cation and OH)", "what_changes": "the surface and its site", "here": "bare tetragonal SrTiO₃(001), SrO-ended; Sr and OH"}, {"series": "A molecule parts over two of the surface's atoms (the etchant: HX; the proton's relay: none; the surface: bare tetragonal SrTiO₃(001), SrO-ended; the earlier steps: 1 × HX on one O; the atoms to which its halves are drawn: Sr and OH)", "what_changes": "the halogen X", "here": "Cl"}], "method": {"slab": "The slab was cut from the bulk crystal, with 5 planes, of which the lowest 2 are held. Its back is bare and relaxed. For this record DFT relaxed all but the 40 held atoms of the slab's 98 (Sr₂₄Ti₁₆HO₅₆Cl), in a periodic cell of 11.00 by 11.00 Å at 90° (1.21 nm²) that is 25 Å high.", "dft": "Plane-wave PAW DFT, with a cutoff of 540 eV (around which the plane waves fade out), a 2×2 mesh of k-points shifted from Γ by 0.5 and 0.5 of a step, Gaussian smearing of 0.01 eV and a dipole correction. Each gas is one molecule in a box, at the same cutoff. Structures were converged on r²SCAN+rVV10's own forces, to 0.03 eV/Å unless a doubt says otherwise, by our optimiser, in which a learned potential only chooses the next point. Each energy is then a single point with a search for lower electronic states, magnetic ones included. The values in HSE06-D3(BJ), rev-vdW-DF2, RPBE and ωB97M-V are such single points on r²SCAN+rVV10's structures, and not those methods' own minima or saddles. RPBE has no dispersion term, so can put a state that dispersion binds, as it does a large adsorbed molecule, far too high.", "search": "Paths were searched with the potential PET-MAD (PET-MAD-S 1.6, learned from r²SCAN without spin), with D3(BJ) added. From 4 choices of reacting atoms it relaxed 102 poses with the bonds half made, tried to climb from 8 of them to saddles, and drove the bonds from 10 other starts, and found 4 paths, repeats included. The choices were of these sorts: over two bonded atoms; over two atoms that aren't bonded. 2 of the lowest paths were then tried in DFT. The record gives one that runs downhill from the gas if there is one, and otherwise the lowest, preferring those without side reactions. Each saddle has a negative curvature in DFT, and was followed down on both sides. A lower path, or another reaction altogether, may exist. Any barrier between the gas and the path's start wasn't searched for in DFT. Beside those counts, a second search from 26 new starts, with another learned potential, offered DFT one further path. The lowest product was also sought by a second search, from new starts.", "zero_point_terms": "They are harmonic, from the vibrations of 12 atoms at and around the reacting bonds, with all the others held.", "warnings": "The optimiser's points go through the program's interface for dynamics, which can warn of a trajectory's energy whenever the search jumps to an unrelated structure. A real change of electronic state at a given structure shows against its single point, and is then listed as a doubt."}, "known_errors": ["This sort of step hasn't been checked against measurements. Where 17 saddles from the same search were set against experiments, mostly for small molecules on silicon and metals, r²SCAN+rVV10's energy from the gas was off by 0.38 eV on average (70% of their mean size), and too low in 16.", "In a random 44 steps with a whole barrier, a harder search from another seed moved that by a mean 0.04 eV (3%), and lowered no highest saddle by over 0.05 eV, but in two it found only a barrier 0.3 or 0.5 eV (5 or 48%) higher. Of eight with a partial or stray path, it lowered one by 1.05 eV (75% of those barriers' mean). Of 11 with no barrier, it gave a saddle in one. ", "Energies are electronic ones, extrapolated to no smearing, with no zero-point, thermal or entropy terms and no spin–orbit coupling. They hold for this slab and coverage, and the slab's size wasn't varied for this case.", "A surface that earlier steps prepared may not be in its lowest form. "], "doubts": ["This slab is the plain cut of the crystal's low-temperature form, and leaves out any reconstruction of the real face.", "Some of these results are doubtful; see the notes after them."], "reacting_bonds": {"mechanism_searched": "The molecule's Cl goes to Sr. Its H goes to OH, which leaves as H₂O.", "site_and_mechanism": "over two bonded atoms", "bonds_to_form": ["Sr83–Cl99", "O89–H100"], "bonds_to_break": ["Cl99–H100"], "bonds_free_to_break_or_stay": ["O89–Ti57", "O89–Sr83", "O89–Sr86"]}, "outcome": "One saddle was found on the path. The step's largest rise is from the path's end to the products apart.", "values": [{"quantity": "barrier, for a later part of the step", "definition": "The energy of the saddle less that of the path's start.", "eV": {"r²SCAN+rVV10": 0.26, "HSE06-D3(BJ)": 0.25, "rev-vdW-DF2": 0.27, "RPBE": 0.38, "ωB97M-V": 0.17}, "agreement": "The slab's 4 methods with dispersion span 0.10 eV, or 38% of r²SCAN+rVV10's value.", "zero_point_term_to_add_eV": {"r²SCAN+rVV10": 0.02}}, {"quantity": "saddle's energy from the gas, for a later part of the step", "definition": "The energy of the saddle less that of the reactants apart. It's negative where the saddle lies below the gas's level.", "eV": {"r²SCAN+rVV10": -0.46, "HSE06-D3(BJ)": -0.47, "rev-vdW-DF2": -0.4, "RPBE": -0.12, "ωB97M-V": -0.39}, "agreement": "The slab's 4 methods with dispersion agree on the sign, and span 0.08 eV, or 17% of r²SCAN+rVV10's value. RPBE, without dispersion, has the same sign as r²SCAN+rVV10.", "zero_point_term_to_add_eV": {"r²SCAN+rVV10": 0.03}}, {"quantity": "reverse barrier, for a part of the step", "definition": "The energy of the saddle less that of the path's end.", "eV": {"r²SCAN+rVV10": 1.57, "HSE06-D3(BJ)": 1.6, "rev-vdW-DF2": 1.48, "RPBE": 1.59, "ωB97M-V": 1.6}, "agreement": "The slab's 4 methods with dispersion span 0.12 eV, or 8% of r²SCAN+rVV10's value.", "zero_point_term_to_add_eV": {"r²SCAN+rVV10": -0.08}}, {"quantity": "largest rise", "definition": "Each method's own largest rise from one state to a later one, between the reactants and the products, among the states that it calculated. In r²SCAN+rVV10 it's from the path's end to the products apart.", "eV": {"r²SCAN+rVV10": 1.1, "HSE06-D3(BJ)": 1.04, "rev-vdW-DF2": 0.98, "RPBE": 0.59, "ωB97M-V": 1.03}, "agreement": "The slab's 4 methods with dispersion span 0.12 eV, or 11% of r²SCAN+rVV10's value.", "zero_point_term_to_add_eV": {"r²SCAN+rVV10": -0.06}}, {"quantity": "adsorption energy", "definition": "The energy of the path's start less that of the reactants apart. It's negative where the gas binds, before it reacts. Only places near the reacting sites were searched.", "eV": {"HSE06-D3(BJ)": -0.72, "rev-vdW-DF2": -0.67, "RPBE": -0.5, "ωB97M-V": -0.56}, "zero_point_term_to_add_eV": {"r²SCAN+rVV10": 0.01}}, {"quantity": "reaction energy", "definition": "The energy of the products apart less that of the reactants apart. It's negative where the step releases energy. The surface after was relaxed from this path's end, and may not be in its lowest form.", "eV": {"r²SCAN+rVV10": -0.93, "HSE06-D3(BJ)": -1.04, "rev-vdW-DF2": -0.9, "RPBE": -1.11, "ωB97M-V": -0.96}, "agreement": "The slab's 4 methods with dispersion agree on the sign, and span 0.14 eV, or 15% of r²SCAN+rVV10's value. RPBE, without dispersion, has the same sign as r²SCAN+rVV10.", "zero_point_term_to_add_eV": {"r²SCAN+rVV10": 0.05}}, {"quantity": "reaction energy before anything leaves", "definition": "The energy of the path's end less that of the reactants apart.", "eV": {"r²SCAN+rVV10": -2.03, "HSE06-D3(BJ)": -2.08, "rev-vdW-DF2": -1.88, "RPBE": -1.71, "ωB97M-V": -1.99}, "agreement": "The slab's 4 methods with dispersion agree on the sign, and span 0.20 eV, or 10% of r²SCAN+rVV10's value. RPBE, without dispersion, has the same sign as r²SCAN+rVV10.", "zero_point_term_to_add_eV": {"r²SCAN+rVV10": 0.11}}, {"quantity": "desorption energy of what leaves", "definition": "The energy of the products apart less that of the path's end. It includes the surface's relaxation afterwards, and no barrier to it was searched for.", "eV": {"r²SCAN+rVV10": 1.1, "HSE06-D3(BJ)": 1.04, "rev-vdW-DF2": 0.98, "RPBE": 0.59, "ωB97M-V": 1.03}, "agreement": "The slab's 4 methods with dispersion agree on the sign, and span 0.12 eV, or 11% of r²SCAN+rVV10's value. RPBE, without dispersion, has the same sign as r²SCAN+rVV10.", "zero_point_term_to_add_eV": {"r²SCAN+rVV10": -0.06}}], "notes": ["A separate search over sites and conformers found no product of this equation alone that lies more than 0.05 eV below this path's.", "In the potential, 2 of the 4 paths that were found reached the product with no saddle."], "states": {"about": "All of these are r²SCAN+rVV10's, unless a key names another method. An atom's number is its place in the cell, and a bonded neighbour is any atom within about 1.3 times the sum of the covalent radii, which at a saddle can be a mere contact. Energies count from the surface before the step, with any arriving gas far away. An imaginary wavenumber is from DFT's curvature along a direction that the optimiser's model gave, so its size is a lower limit. Stiff vibrations are the harmonic ones above 1300 cm⁻¹, of the atoms around the reacting bonds alone. A slab's gap and edges are those of the whole thin slab at its k-points, surface states and underside included, so they aren't the material's own. Those points omit Γ, so they can overstate even the slab's gap, and serve only to compare states. Where a molecule has no bound empty level, its LUMO is a state of its box. The dipole is the whole cell's, and is positive where its positive end is on top.", "in_order": [{"state": "the surface before the step", "is": "a minimum", "lengths_Å": {"O89–Ti57": 2.24, "O89–Sr83": 2.54, "O89–Sr86": 2.54}, "stiff_vibrations_per_cm": [3454], "bonded_neighbours_Å": {"Ti57": "O53 1.85, O74 1.93, O79 1.93, O68 1.93, O69 1.94, O89 2.24", "Sr83": "8 O at 2.54 to 2.86", "Sr86": "8 O at 2.54 to 2.84", "O89": "H98 0.98, Ti57 2.24, Sr83 2.54, Sr86 2.54"}, "bader_charges_e": {"Ti57": 2.32, "Sr83": 1.62, "Sr86": 1.62, "O89": -1.4}, "gap_eV": {"r²SCAN+rVV10": 2.73, "HSE06-D3(BJ)": 3.87}, "band_edges_from_the_vacuum_eV": {"r²SCAN+rVV10": {"highest_filled": -5.22, "lowest_empty": -2.49}, "HSE06-D3(BJ)": {"highest_filled": -5.89, "lowest_empty": -2.02}}, "dipole_e_Å": -0.75}, {"state": "the arriving gas", "is": "a molecule of HCl", "lengths_Å": {"Cl99–H100": 1.28}, "stiff_vibrations_per_cm": [2974], "bonded_neighbours_Å": {"Cl99": "H100 1.28", "H100": "Cl99 1.28"}, "bader_charges_e": {"Cl99": -0.29, "H100": 0.29}, "homo_lumo_gap_eV": {"r²SCAN+rVV10": 7.77, "HSE06-D3(BJ)": 8.29}}, {"state": "the path's start", "is": "a minimum", "lengths_Å": {"Sr83–Cl99": 3.0, "O89–H100": 3.22, "Cl99–H100": 1.43, "O89–Ti57": 2.29, "O89–Sr83": 2.87, "O89–Sr86": 2.55}, "stiff_vibrations_per_cm": [1412, 3609], "bonded_neighbours_Å": {"Ti57": "O53 1.83, O79 1.93, O69 1.93, O68 1.93, O74 1.93, O89 2.29", "Sr83": "8 O at 2.58 to 2.90, Cl99 3.00", "Sr86": "8 O at 2.55 to 2.79", "O89": "H98 0.97, Ti57 2.29, Sr86 2.55, Sr81 2.77, Sr83 2.87", "Cl99": "H100 1.43, Sr83 3.00", "H100": "Cl99 1.43"}, "bader_charges_e": {"Ti57": 2.31, "Sr83": 1.62, "Sr86": 1.63, "O89": -1.39, "Cl99": -0.56, "H100": 0.41, "sum over the atoms from the gas": -0.15}, "gap_eV": {"r²SCAN+rVV10": 2.73, "HSE06-D3(BJ)": 3.87}, "dipole_e_Å": -1.02, "other_bonds_since_the_reactants": "Sr81–Cl97 parted"}, {"state": "the saddle", "is": "a saddle", "energy_eV": -0.46, "lengths_Å": {"Sr83–Cl99": 3.11, "O89–H100": 2.05, "Cl99–H100": 1.31, "O89–Ti57": 2.3, "O89–Sr83": 2.57, "O89–Sr86": 2.57}, "angles_deg": {"H100–Cl99–Sr83": 68, "O89–Sr83–Cl99": 68, "Cl99–H100–O89": 147, "Ti57–O89–H100": 162, "Sr83–O89–H100": 76, "Sr86–O89–H100": 104}, "imaginary_wavenumber_per_cm": 284, "stiff_vibrations_per_cm": [2601, 3402], "bonded_neighbours_Å": {"Ti57": "O53 1.84, O68 1.93, O74 1.93, O79 1.93, O69 1.95, O89 2.30", "Sr83": "8 O at 2.56 to 2.88, Cl99 3.11", "Sr86": "8 O at 2.54 to 2.86", "O89": "H98 0.98, Ti57 2.30, Sr83 2.57, Sr86 2.57", "Cl99": "H100 1.31, Sr83 3.11", "H100": "Cl99 1.31"}, "bader_charges_e": {"Ti57": 2.31, "Sr83": 1.62, "Sr86": 1.62, "O89": -1.38, "Cl99": -0.4, "H100": 0.36}, "gap_eV": {"r²SCAN+rVV10": 2.73, "HSE06-D3(BJ)": 3.87}, "dipole_e_Å": -0.87}, {"state": "the path's end", "is": "a minimum", "energy_eV": -2.03, "lengths_Å": {"Sr83–Cl99": 3.01, "O89–H100": 1.04, "Cl99–H100": 2.86, "O89–Ti57": 5.78, "O89–Sr83": 4.31, "O89–Sr86": 2.78}, "stiff_vibrations_per_cm": [1582, 2315, 3819], "bonded_neighbours_Å": {"Ti57": "O53 1.80, O68 1.91, O74 1.91, O79 1.93, O69 1.94", "Sr83": "O91 2.62, O71 2.65, O68 2.65, O96 2.67, O76 2.71, O95 2.95, O79 3.04, Cl99 3.01, Cl97 3.13", "Sr86": "8 O at 2.54 to 2.90, Cl97 3.11", "O89": "H98 0.96, H100 1.04, Sr86 2.78, Sr84 2.78", "Cl99": "Sr88 2.95, Sr83 3.01", "H100": "O89 1.04"}, "bader_charges_e": {"Ti57": 2.27, "Sr83": 1.63, "Sr86": 1.63, "O89": -1.29, "Cl99": -0.85, "H100": 0.63}, "gap_eV": {"r²SCAN+rVV10": 2.69, "HSE06-D3(BJ)": 3.83}, "dipole_e_Å": -1.08, "other_bonds_since_the_reactants": "Sr83–Cl97, Sr84–O89, Sr86–Cl97 and Sr88–Cl99 formed"}, {"state": "the surface after the step", "is": "a minimum", "lengths_Å": {"Sr83–Cl99": 2.94}, "bonded_neighbours_Å": {"Ti57": "O53 1.79, O68 1.91, O74 1.92, O79 1.92, O69 1.94", "Sr83": "O76 2.65, O91 2.65, O71 2.65, O68 2.67, O96 2.89, O95 2.91, O79 3.03, Cl99 2.94, Cl97 3.13", "Sr86": "O74 2.54, O80 2.55, O96 2.60, O90 2.61, O70 2.70, O68 2.74, O94 2.85, Cl97 3.12", "Cl99": "Sr88 2.90, Sr83 2.94"}, "bader_charges_e": {"Ti57": 2.27, "Sr83": 1.63, "Sr86": 1.62, "Cl99": -0.85}, "gap_eV": {"r²SCAN+rVV10": 2.67, "HSE06-D3(BJ)": 3.8}, "band_edges_from_the_vacuum_eV": {"r²SCAN+rVV10": {"highest_filled": -5.65, "lowest_empty": -2.98}, "HSE06-D3(BJ)": {"highest_filled": -6.32, "lowest_empty": -2.52}}, "dipole_e_Å": -1.08, "other_bonds_since_the_reactants": "Sr83–Cl97, Sr86–Cl97 and Sr88–Cl99 formed"}, {"state": "the leaving gas", "is": "a molecule of H₂O", "lengths_Å": {"O89–H100": 0.96}, "stiff_vibrations_per_cm": [1642, 3811, 3911], "bonded_neighbours_Å": {"O89": "H100 0.96, H98 0.96", "H100": "O89 0.96"}, "bader_charges_e": {"O89": -1.13, "H100": 0.57}, "homo_lumo_gap_eV": {"r²SCAN+rVV10": 7.22, "HSE06-D3(BJ)": 7.97}}]}, "structures": {"about": "Positions in Å of the reacting groups and the atoms that hold them, with the vacuum along +z. The minima and saddles are r²SCAN+rVV10's. The slab is periodic in its plane, so two bonded atoms may be printed a cell apart.", "the path's start": "O53 11.00 0.04 9.97; Ti57 11.00 0.00 11.80; O68 9.57 -1.29 11.92; O69 12.43 1.29 12.02; O74 12.29 -1.43 11.92; O79 9.72 1.42 12.04; Sr81 13.78 -0.04 13.70; Sr83 8.21 -0.04 13.73; Sr84 8.23 -5.50 13.66; Sr86 11.00 -2.81 13.68; Sr88 5.50 -2.77 13.66; O89 11.05 -0.29 14.07; H98 11.03 0.22 14.90; Cl99 8.35 0.23 16.71; H100 9.57 0.96 16.64", "the saddle": "O53 11.06 0.05 9.98; Ti57 11.00 -0.01 11.82; O68 9.56 -1.29 11.87; O69 12.42 1.28 12.17; O74 12.29 -1.43 11.97; O79 9.72 1.43 11.99; Sr81 13.89 -0.02 13.78; Sr83 8.17 -0.05 13.69; Sr84 8.23 -5.50 13.64; Sr86 10.97 -2.82 13.68; Sr88 5.51 -2.79 13.64; O89 10.69 -0.30 14.08; H98 11.27 0.15 14.72; Cl99 8.84 -0.20 16.73; H100 9.92 -0.17 15.98", "the path's end": "O53 11.01 -0.01 9.96; Ti57 10.99 -0.02 11.76; O68 9.53 -1.22 12.02; O69 12.44 1.24 12.04; O74 12.23 -1.45 12.05; O79 9.78 1.47 12.01; Sr81 13.87 0.01 13.72; Sr83 8.01 -0.12 13.91; Sr84 8.26 -5.52 13.75; Sr86 11.03 -2.94 13.80; Sr88 5.53 -2.78 13.84; O89 9.24 -3.83 15.73; H98 8.93 -3.53 16.59; Cl99 6.72 -1.54 16.23; H100 8.68 -3.26 15.05"}, "notes_on_the_results": {"doubts": ["One of the potential's lowest adsorbed complexes reacted as DFT relaxed it, by this step or another, so there may be a way with no barrier.", "By the path's start Cl97 has already moved by over 1 Å, with Sr81–Cl97 parted. No saddle was located for that, and one may lie higher."]}, "run_times": ["search for the lowest product with the learned potential PET-MAD and D3(BJ), 2 runs (98 to 100 atoms): 257 to 265 s each on 16 vCPUs (Intel Xeon).", "r²SCAN+rVV10 relaxation, with the learned potential PET-MAD choosing the steps, 11 runs (96 to 100 atoms): 71 to 535 s each on 16 vCPUs (AMD EPYC, AMD EPYC 9755, Intel Xeon).", "r²SCAN+rVV10 single point, with a search for lower electronic states, 14 runs (96 to 100 atoms): 163 to 668 s each on 16 vCPUs (AMD EPYC, AMD EPYC 9755, Intel Xeon).", "r²SCAN+rVV10 relaxation of a molecule in the DFT code, with the learned potential PET-MAD choosing the steps, 2 runs (2 to 3 atoms): 11 to 30 s each on 8 vCPUs (AMD EPYC, Intel Xeon).", "r²SCAN+rVV10 single point of a molecule in the DFT code, with a search for lower electronic states, 2 runs (2 to 3 atoms): 15 s each on 8 vCPUs (AMD EPYC).", "relaxations with the learned potential PET-MAD and D3(BJ), 2 runs (97 to 98 atoms): 114 to 196 s each on 8 vCPUs (AMD EPYC, Intel Xeon).", "search for the step's paths with the learned potential PET-MAD and D3(BJ) (100 atoms): 4,172 s on 16 vCPUs (AMD EPYC).", "starts for a second search with the learned potential PET-MAD and D3(BJ) (100 atoms): 225 s on 8 vCPUs (AMD EPYC).", "searches for saddles and their ends with a learned potential, and not DFT (100 atoms): 101 s on one shared H100.", "single points on a second search's paths with the learned potential PET-MAD and D3(BJ) (100 atoms): 102 s on 4 vCPUs (AMD EPYC).", "r²SCAN+rVV10 search for saddles and their ends in the DFT code, with the learned potential PET-MAD choosing the steps (100 atoms): 3,872 s on 16 vCPUs (AMD EPYC).", "first guesses at the step's saddles with the learned potential PET-MAD and D3(BJ) (100 atoms): 264 s on 16 vCPUs (Intel Xeon).", "relaxations with a learned potential, and not DFT (97 atoms): 25 s on one shared H100.", "checks of the proposed structures with the learned potential PET-MAD and D3(BJ) (100 atoms): 32 s on 8 vCPUs (Intel Xeon).", "rev-vdW-DF2 single point of a molecule in the DFT code, with a search for lower electronic states, 2 runs (2 to 3 atoms): 12 to 24 s each on 8 vCPUs (AMD EPYC, Intel Xeon).", "RPBE single point of a molecule in the DFT code, with a search for lower electronic states, 2 runs (2 to 3 atoms): 6 to 13 s each on 8 vCPUs (AMD EPYC, Intel Xeon).", "HSE06-D3(BJ) single point of a molecule in the DFT code, with a search for lower electronic states, 2 runs (2 to 3 atoms): 14 to 24 s each on 8 vCPUs (AMD EPYC, Intel Xeon).", "ωB97M-V single point of a molecule in the DFT code, with a search for lower electronic states, 2 runs (2 to 3 atoms): 33 to 65 s each on 8 vCPUs (AMD EPYC, Intel Xeon).", "rev-vdW-DF2 single point, with a search for lower electronic states (98 atoms): 103 s on 16 vCPUs (AMD EPYC).", "RPBE single point, with a search for lower electronic states (98 atoms): 198 s on 16 vCPUs (Intel Xeon).", "HSE06-D3(BJ) single point, with a search for lower electronic states (98 atoms): 31 s on one H100.", "ωB97M-V single point, with a search for lower electronic states (98 atoms): 97 s on one H100.", "rev-vdW-DF2 single points on 4 structures in the DFT code, with a search for lower electronic states (100 atoms): 574 s on 16 vCPUs (AMD EPYC).", "RPBE single points on 4 structures in the DFT code, with a search for lower electronic states (100 atoms): 1,025 s on 16 vCPUs (Intel Xeon).", "HSE06-D3(BJ) single points on 4 structures in the DFT code, with a search for lower electronic states (100 atoms): 114 s on one H100.", "ωB97M-V single points on 4 structures in the DFT code, with a search for lower electronic states (100 atoms): 322 s on one H100.", "r²SCAN+rVV10 force constants by finite differences in the DFT code, 5 runs (97 to 100 atoms): 1,226 to 3,270 s each on 16 vCPUs (AMD EPYC, Intel Xeon).", "r²SCAN+rVV10 force constants by finite differences in the DFT code, 2 runs (2 to 3 atoms): 27 to 76 s each on 8 vCPUs (AMD EPYC, Intel Xeon)."]}